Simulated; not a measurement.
{"film": "amorphous In–Zn oxide (In:Zn = 1:3)", "defect": "an oxygen vacancy", "method": "Plane-wave PAW DFT in VASP 6.6.1, with the potentials In_d, Ga_d_GW, Zn, O and H, at 450 eV, in a periodic amorphous cell of about 72 metal atoms, made self-consistent at the one k-point (¼, ¼, ¼). Each run begins with a rough one in PBEsol, which in a charged cell gives a BRMIX warning, as it starts from neutral atoms. Every run is a single point at a structure that r²SCAN relaxed in our DFT code, in a cell that a learned potential had quenched. A defect's structure is a minimum from a search about one site. It needn't be the lowest there, nor its charge the stable one. The cell has one defect for about 100 O, and a uniform background cancels any charge. Its O are matched to the perfect film's by the least movement, which also names any vacant site, and a distance from the defect is from the nearest of that site and its H. r²SCAN and LAK are meta-GGAs, and HSE06 is a screened hybrid. A shift is a core electron's binding energy, as XPS sees it, less its element's mean in the perfect cell. An initial-state shift has no hole, and is that of the depth of r²SCAN's 1s level, for the metals too. A shift with the hole comes from the cost in total energy of taking an electron from one atom's O 1s, In 3d, Ga 2p or Zn 2p shell and out of the cell, while the valence electrons relax, without spin, and the atoms and the other core electrons are held. That cost less the 1s level's depth is set against its mean over eight O, or two atoms of that metal, drawn at random from the perfect cell, and the difference is added to the initial-state shift. A defect's cell is aligned with the perfect one on the levels of the half of the atoms that lie furthest from the defect. The atoms described are any hydroxyl's O, the nearest metal to any H on metal and, where electrons are trapped, the nearby metal or pair of metals whose spheres gain most s electrons in r²SCAN. Beside an H, those must also match the metals that hold the electrons in our DFT code. If that leaves no O or no metal, the most changed one is added, which is that within 4 Å whose 1s level the defect moves most, up or down. In, Ga and Zn count as bonded to O within 2.65, 2.35 and 2.5 Å, and to H within 2.45, 2.2 and 2.25, and H to O within 1.3.", "film's_making": "The film is modelled by 7 cubic, periodic and stoichiometric cells of 153 atoms, with no surface and no hydrogen of their own. A learned potential cooled each from a melt, at 30 K/ps from 1,900 to 700 K, at no pressure. Most compositions were cooled more slowly, but those like this one then tend to crystallise. 3 more of this film's cells were dropped for beginning to crystallise. r²SCAN relaxed the cells to zero pressure, though a cube keeps a shear stress of about 1 GPa, and aged them: it put a vacancy (neutral, and +2) or a proton at each O, or a hydride beside each metal atom, relaxed, undid that and relaxed again, and kept any form that was over 0.04 eV lower with no O–O or metal–metal bond. A wider search can still find lower ones. A sputtered or ALD film isn't made so, and its structure may differ.", "known_errors": "An initial-state shift can have the wrong sign beside a defect: in our first 450 or so defects, r²SCAN's hole added 0.4 to 1.0 eV at a hydroxyl, and took 0.3 to 1.0 eV from a metal with trapped electrons, 0.2 ± 0.1 from a hydride's metal and 0.1 ± 0.2 from an O beside a vacancy. Beside a charged defect that was alone, with no free carriers, the shifts would be roughly 0.2 eV higher for each positive charge and lower for each negative one, which can be 100% of them, and that isn't added. The few drawn atoms leave the zero of the shifts with a hole unsure by about 0.04 eV, or 8% of a shift of 0.5 eV. In five defects' cells, a cutoff of 600 eV or four k-points moved r²SCAN's shifts by at most 0.01 eV, or 2% of their mean size. Between gases, such shifts were within about 5% of those of PySCF with all electrons, though each metal had only two or three gases. No larger cell was tried, and no second code has repeated a film.", "lab_check": "Against hydroxyls' measured O 1s shifts in eight crystalline hydroxides and oxyhydroxides, r²SCAN's were 14% (0.16 eV) off on average, mostly too small, which passes our bar of 25%. LAK's and HSE06's were 12% off. In amorphous InGaZnO₄, ZnGa₂O₄ and ZnAl₂O₄, seven separations of O 1s from a metal's line, less the same in that metal's own oxide, were 92% (0.23 eV) off in r²SCAN, which misses that bar, though the sources themselves scatter by 0.1 to 0.3 eV. The shifts of metal–metal bonds in GaSe and InSe had the right sign and were 33% too small, but are too few for a test. No shift at a vacancy or a hydride was checked.", "series": "XPS shifts: oxygen vacancies in amorphous In–Zn oxide (In:Zn = 1:3)", "cell": {"name": "cell 3, site 77", "atoms_with_no_defect": "In18 Zn54 O81", "side_Å": 12.39, "film's_density_g/cm³": 6.03}, "charge": "+2", "metals_about_the_vacant_site_in_the_perfect_film": "In2Zn2", "atoms_within_4_Å_of_the_defect_or_described_below,_by_their_numbers_in_this_cell,_xyz_in_Å": "the vacant site: 0.00 0.00 0.00; Zn 52: -0.50 -0.35 1.72; O 141: -1.62 0.95 0.60; O 138: 1.02 0.14 -1.98; Zn 36: -2.32 -0.77 -0.15; In 4: 1.80 -1.54 -0.99; Zn 39: -0.69 2.55 -0.09; In 0: 1.98 1.46 0.99; O 75: 2.65 -0.55 0.63; O 78: 0.79 0.81 2.58; O 106: 0.38 -2.05 2.11; Zn 46: -0.66 0.14 -2.92; O 132: 0.27 -2.91 -0.99; O 123: -2.04 -1.02 -2.10; Zn 22: -0.44 -3.24 0.86; O 150: -2.22 -2.68 0.24; O 73: 0.29 3.07 -1.67; O 87: 0.87 3.22 1.08; O 91: -1.84 -0.60 3.23; O 82: 2.87 2.42 -0.64; In 14: 2.08 1.91 -2.56", "about_this_form": ["A wider search in r²SCAN has since found a lower form at this site and charge."], "atoms": [{"line": "O 1s of atom 141", "is": "the most changed O within 4 Å", "neighbours_(and_how_many_O_each_metal_has)": "Zn at 1.97 Å (4 O), Zn at 2.00 Å (4 O), Zn at 2.05 Å (4 O), Zn at 2.16 Å (4 O)", "from_the_defect_Å": 1.97, "in_the_perfect_film": "Zn at 1.92 Å (4 O), Zn at 2.04 Å (4 O), Zn at 2.06 Å (5 O), In at 2.20 Å (5 O)", "moved_from_there_Å": 1.01, "initial-state_shift_in_r²SCAN_eV": 0.81, "of_which_the_change_from_the_perfect_film_eV": 0.69, "shift_with_the_hole_eV": {"r²SCAN": 0.59, "LAK": 0.63, "HSE06": 0.63}}, {"line": "Zn 2p of atom 52", "is": "the most changed metal within 4 Å", "neighbours": "O at 1.93, 1.95, 2.03 and 2.05 Å; nearest metal Zn at 2.55 Å", "from_the_defect_Å": 1.83, "in_the_perfect_film": "O at 1.92, 1.93, 1.95 and 1.99 Å; nearest metal Zn at 2.63 Å", "moved_from_there_Å": 0.42, "initial-state_shift_in_r²SCAN_eV": 0.63, "of_which_the_change_from_the_perfect_film_eV": 0.61, "shift_with_the_hole_eV": {"r²SCAN": 0.37, "LAK": 0.37, "HSE06": 0.4}}], "other_atoms_within_4_Å": {"columns": "the atom (and its neighbours), its distance from the defect in Å, its initial-state shift in r²SCAN, and the change in that from the perfect film, in eV", "rows": ["O 138 (In2Zn, was In2Zn2) 2.23 -0.06 -0.15", "Zn 36 (4 O, was 5 O) 2.45 0.65 0.46", "In 4 (5 O) 2.57 -0.06 0.07", "Zn 39 (4 O) 2.64 0.37 0.32", "In 0 (5 O, was 6 O) 2.66 -0.19 0.20", "O 75 (In3, was In4) 2.78 0.22 0.19", "O 78 (In2Zn2) 2.82 -0.39 0.22", "O 106 (InZn3) 2.97 0.14 0.22", "Zn 46 (4 O) 2.99 0.09 -0.06", "O 132 (In2Zn2) 3.08 -0.23 0.07", "O 123 (InZn3) 3.10 0.68 0.09", "Zn 22 (4 O) 3.38 -0.25 -0.05", "O 150 (InZn3) 3.49 0.07 0.17", "O 73 (InZn3) 3.51 -0.17 -0.03", "O 87 (InZn3) 3.51 -0.44 0.09", "O 91 (InZn3) 3.76 -0.04 -0.15", "O 82 (In2Zn2) 3.81 -0.09 0.00", "In 14 (6 O) 3.81 -0.22 0.03"]}, "initial-state_shifts_in_r²SCAN_of_the_cell's_80_O": {"mean_change_from_the_perfect_film_of_the_12_within_4_Å_eV": 0.12, "greatest_eV": {"here": 1.14, "at_the_same_sites_in_the_perfect_film": 0.59}, "number_over_+0.8_eV": {"here": 3, "at_the_same_sites_in_the_perfect_film": 0}}, "rough_addition_to_the_shifts_beside_the_defect_if_it_were_alone,_with_no_background_or_free_carriers,_as_a_point_charge_in_the_film's_calculated_static_permittivity_eV": 0.41, "mean_seconds_for_one_hole_on_16_vCPUs,_with_the_last_two_starting_from_r²SCAN's_orbitals": {"the start in PBEsol": 227, "r²SCAN": 372, "LAK": 596, "HSE06": 2260}, "run_times": ["r²SCAN ground state, with core levels and field gradients, in VASP, 2 runs (152 to 153 atoms): 264 to 362 s each on 16 vCPUs (AMD EPYC).", "single points with a core hole in r²SCAN, then LAK, then HSE06, in VASP, 2 runs (152 atoms): 3,432 to 3,482 s each on 16 vCPUs (AMD EPYC).", "LAK ground state, with core levels and field gradients, in VASP (152 atoms): 815 s on 16 vCPUs (AMD EPYC).", "HSE06 ground state, with core levels and field gradients, in VASP (152 atoms): 2,800 s on 16 vCPUs (AMD EPYC)."]}